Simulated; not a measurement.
{"formula": "La2NBr2F", "space_group": "Ibam", "property": "point defect", "of": {"defect": "Br on N's site"}, "method": {"name": "DD-RSH-CAM supercell at one k-point, with the atoms held where r²SCAN left them after a search in PBEsol, and corrected for its size", "program": "VASP 6.6.1, with our DFT code for the band gap and the permittivities, and pydefect 0.10.1 for the correction"}, "notes": ["Charges from +2 to −2 were calculated, in a supercell of 60 atoms whose images lie 12.0 Å apart. There, at one mean-value k-point, away from Γ, VASP relaxed 15 defect structures with PBEsol, and then, with r²SCAN, the best at each charge that the defect held. A relaxation stops, often at its first step in the second functional, once it is predicted to gain under 4 meV more in the first or 8 meV in the second, and that gain is counted. One that runs out of steps may have up to 50 meV left. The size correction (after Kumagai and Oba) uses a static permittivity of 12.2 to 18.1 by axis.", "Only the nearest neighbours are listed, so longer bonds may be left out.", "In our tests on seven alkali halides, DD-RSH-CAM's gap was within 0.45 eV of the measured one in five, and 0.8 and 1.3 eV too wide in the two fluorides. So this gap may be too wide, and levels may lie nearer one edge or both than is given.", "The remaining notes are on the crystal's structure and ground state.", "The gap of a halide in r²SCAN is typically 25 to 35% too narrow, by our tests."], "caution": "Some of these results are doubtful; see the notes after them.", "values": {"host_band_gap_eV": 4.56, "stable_charges": null, "transition_levels": [{"charges": "+2/+1", "above_valence_band_eV": null, "below_conduction_band_eV": null}, {"charges": "+1/0", "above_valence_band_eV": null, "below_conduction_band_eV": null}]}, "structure": {"cell": {"a": 6.016, "b": 14.862, "c": 5.983}, "sites": [["La", "8j", 0.2154, 0.0838, 0], ["N", "4a", 0, 0, 0.25], ["Br", "8j", 0.2323, 0.3193, 0], ["F", "4b", 0.5, 0, 0.25]], "relaxed_in": "r²SCAN", "starting_structure": "a calculated one, made by putting other elements into a structure from the Materials Project or the Crystallography Open Database and relaxing it with the learned potential PET-OMat"}, "ground_state": {"method": "r²SCAN", "program": "our DFT code", "energy_above_hull_meV_per_atom": 0, "magnetic_order": "none"}, "notes_on_the_results": {"notes": ["VASP then ran DD-RSH-CAM on three of the defect's structures and on the perfect cell, with the atoms held. Those are the states that were stable in r²SCAN or might become so, and the hybrid hasn't tested any other charge. The valence-band top is the perfect cell's highest level, moved by r²SCAN's step from its k-point to the true top, and the gap of 4.6 eV is DD-RSH-CAM's by our DFT code. DD-RSH-CAM's share of exact exchange falls from 100% at short range to 22% at long range, which is the inverse of the crystal's electronic permittivity, and is half way between at 0.4 Å.", "The study in r²SCAN has these doubts. At a charge of +1 the electron settles on La, whose empty 4f levels r²SCAN puts too low, so that charge's energy and levels aren't settled. Whether a charge more negative than +1 is stable isn't known, since that turns on an energy that this method can't give. The hybrid ran only on its structures, so a level beside a charge of +1 isn't settled here either.", "As the Fermi level rises through the gap, the defect's charge seems to go from +2 to +1, then 0. (+2/+1) isn't settled, and came out 3.92 eV above the valence-band top and 0.64 eV below the conduction-band bottom. (+1/0) isn't settled: at a charge of 0, a further electron may well be held like the one before it, but this method can't show by how much. It isn't known whether the defect can turn negative.", "Counting from the valence-band top, the study from r²SCAN's energies, in HSE06's gap of 3.8 eV, has (+2/+1) at 2.69 eV; (+1/0) not settled. That puts (+2/+1) 1.07 eV below HSE06's conduction-band bottom. That study's energy at a charge of +1 isn't plain r²SCAN's, whose self-interaction tends to spread a carrier. The trapped electron's energy is taken from its orbital, as calculated in the same structure without that carrier. Not all of that study's levels are settled.", "At a charge of +2, it has 4 La at 2.81 Å, 2 F at 3.00 Å and 2 N at 3.03 Å, where N had 4 La at 2.34 Å, 2 N at 2.99 Å and 2 F at 3.01 Å. At a charge of +1, with one unpaired electron and 54% of the atoms' spin on four La, it has 4 La at 2.81 Å, 2 N at 3.03 Å and 2 F at 3.03 Å, where N had 4 La at 2.34 Å, 2 N at 2.99 Å and 2 F at 3.01 Å.", "With self-interaction taken out, the study in r²SCAN traps an electron 1.07 eV from the conduction-band bottom, at a charge of +1. Methods can differ by half an eV or more on such a carrier, even on one structure.", "Much of the conduction-band bottom lies on La, whose 4f levels r²SCAN misplaces, so the defect's levels are less sure than usual."], "on_the_method": {"known_error": "This sort of defect wasn't checked systematically, but donors' levels deeper than 0.1 eV were 0.4 eV from measured ones on average, and anion vacancies' 0.2 eV."}}, "run_times": {"this_property": ["Our DFT code, r²SCAN DFPT permittivity and Born charges with their ground state (12 atoms, 32 k-points, further k-points of its own for the field's response): 28 s on 16 vCPUs (Intel Xeon).", "Our DFT code, RPA@r²SCAN dielectric matrix at one q-point with its ground state (12 atoms, 4 k-points, 1,116 empty bands, 150 eV screening cutoff): 41 s on 16 vCPUs (Intel Xeon).", "Our DFT code, DD-RSH-CAM single point (12 atoms, 32 k-points): 54 s on 16 vCPUs (Intel Xeon).", "Our DFT code, DD-RSH-CAM's screened stand-in single point with band energies (12 atoms, 32 k-points, bands at 1 k-point): 2.2 min on 16 vCPUs (Intel Xeon).", "Our DFT code, r²SCAN single point (12 atoms, 32 k-points): 9 s on 4 vCPUs (Intel Xeon).", "Our DFT code, HSE06 single point with band energies (12 atoms, 32 k-points, bands at 1 k-point): 82 s on 16 vCPUs (Intel Xeon).", "Our DFT code, r²SCAN single point with band energies (12 atoms, 64 k-points, bands at 4 k-points): 17 s on 4 vCPUs (Intel Xeon).", "Our DFT code, r²SCAN DFPT Γ-point phonons, permittivity and Born charges with their ground state (12 atoms, 32 k-points, further k-points of its own for the field's response): 37 s on 16 vCPUs (Intel Xeon).", "pydefect, finite-size charge corrections, 21 runs: 2 to 4 s each on 4 vCPUs, summing to 52 s.", "Its runs, timed or not, include those on the perfect crystal, and the semilocal search for the defect's structures."]}}